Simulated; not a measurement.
{"formula": "Ga2SbAs", "space_group": "P-4m2", "property": "point defect", "of": {"defect": "interstitial Sb"}, "method": {"name": "r²SCAN+rVV10 supercell at one k-point, searched from several starting structures in PBEsol, corrected for its size, and set against HSE06's band edges", "program": "VASP 6.6.1, with our DFT code for the band edges and the permittivity, and pydefect 0.10.1 for the correction", "known_error": "This sort of defect wasn't checked systematically, but donors' levels deeper than 0.1 eV were 0.4 eV from measured ones on average, and anion vacancies' 0.6 eV; formation energies were 0.5 eV off for Schottky and Frenkel pairs, nearly all in halides, and a like calculation of neutral oxygen vacancies was 0.8 eV off."}, "notes": ["Charges from +1 to −3 were calculated, in a supercell of 48 atoms whose images lie 11.0 Å apart. There, at one mean-value k-point, away from Γ, VASP relaxed 44 defect structures with PBEsol, and then, with r²SCAN+rVV10, the best at each charge that the defect held. A relaxation stops, often at its first step in the second functional, once it is predicted to gain under 4 meV more in the first or 8 meV in the second, and that gain is counted. One that runs out of steps may have up to 50 meV left. The size correction (after Kumagai and Oba) uses a static permittivity of 15.9. Across a direct gap of only 0.32 eV that permittivity may be too large, and so the correction too small.", "The remaining notes are on the crystal's structure and ground state.", "The ground state's two gaps alone don't show whether spin–orbit coupling has inverted the bands.", "With spin–orbit coupling a gap in r²SCAN+rVV10 is usually too narrow, unless the bands are inverted, so it needn't be nearer the real one than the gap without."], "caution": "Some of these results are doubtful; see the notes after them.", "structure": {"cell": {"a": 4.157, "c": 5.88}, "sites": [["Ga", "2g", 0, 0.5, 0.2672], ["Sb", "1a", 0, 0, 0], ["As", "1c", 0.5, 0.5, 0.5]], "relaxed_in": "r²SCAN+rVV10", "starting_structure": "an ordered model of a disordered alloy, made by putting other elements into a structure from the Materials Project or the Crystallography Open Database and relaxing it with the learned potential PET-OMat"}, "values": {"host_band_gap_eV": 0.66, "stable_charges": [1, 0, -1], "transition_levels": [{"charges": "+1/0", "above_valence_band_eV": 0.32, "below_conduction_band_eV": 0.34}, {"charges": "0/-1", "above_valence_band_eV": 0.36, "below_conduction_band_eV": 0.3}], "formation_energy_with_fermi_level_at_valence_band_top_eV": {"+1": 2.72, "0": 3.05, "-1": 3.41}, "formation_energy_with_fermi_level_in_mid_gap_eV": 3.05, "growth_for_these_energies": {"favours_the_defect": "most", "chemical_potentials_from_elements_at_0_K_eV": {"Sb": 0.0}, "in_equilibrium_with": ["the phases into which the crystal would decompose, in its place", "elemental Sb"]}, "opposite_growth": {"chemical_potentials_from_elements_at_0_K_eV": {"Sb": -0.41}, "in_equilibrium_with": ["the phases into which the crystal would decompose, in its place", "elemental Ga", "solid GaAs from the Materials Project"], "adds_to_formation_energy_eV": 0.41}, "unpaired_electrons": {"+1": 0, "0": 1, "-1": 0}}, "ground_state": {"method": "r²SCAN+rVV10", "program": "our DFT code", "energy_above_hull_meV_per_atom": 35, "magnetic_order": "none"}, "notes_on_the_results": {"notes": ["Aligned by the mean electrostatic potential, HSE06's valence-band top lies 0.14 eV below r²SCAN+rVV10's, and its conduction-band bottom 0.24 eV above r²SCAN+rVV10's, whose gap is 0.28 eV with the supercell's settings. These values leave out spin–orbit coupling, which narrows the ground state's gap by 0.18 eV. Unless it is said below, a deep level stays put while those edges move, so its depth changes by that edge's shift.", "At a charge of −1, it has 4 Ga at 2.59 to 2.64 Å, and one As atom has moved 3.2 Å away from it. At a charge of 0, with one unpaired electron and 54% of the atoms' spin on two As, it has 4 Ga at 2.60 to 2.64 Å, and one As atom has moved 3.2 Å away from it. At a charge of +1, it has 4 Ga at 2.62 to 2.67 Å, and one As atom has moved 3.2 Å away from it.", "These energies put the crystal 35 meV per atom above its competing phases of other formulas, so it is taken as level with them, which narrows the chemical potentials' range or fixes them.", "At a charge of +1 the defect can capture an electron from the conduction-band bottom, which frees 0.34 eV. Its luminescence isn't settled, since with the atoms held the charge of 0 didn't stay on the defect, so these numbers are only for information. The energy that the atoms then give to phonons is uncertain, since before they move the captured carrier may lie partly in a band, so it isn't given, and nor is what follows from it. Any error in HSE06's gap passes into these energies.", "At charges of +1, −1 and −3, 13 of the structures began with this Sb exchanged with a nearby As. Low-lying results were relaxed at neighbouring charges too. The promising ones were relaxed with r²SCAN+rVV10 too, and were to count only where they lay over 0.05 eV below the best other structure. In VASP's runs with r²SCAN+rVV10, those led to a lower structure than the rest of the search did, by 0.31 eV at +1, 0.24 eV at 0, 0.41 eV at −1, 0.63 eV at −2 and 0.70 eV at −3. At +1, 0, −1, −2 and −3 this Sb has taken the place of one As, and lies 0.02 to 0.37 Å from that site. So the defect is there really Sb on As's site, with an interstitial As 3.26 to 3.52 Å away. At +1 that As has 1 Ga at 2.35 Å and 2 Sb at 2.58 Å. At 0 that As is bonded to one of the host's As, at 2.35 Å. At −1 that As is bonded to one of the host's As, at 2.40 Å. No barrier between the forms was calculated, so a higher one may persist, with other levels. The distortions that might trap a carrier at −1 were sought only on the Sb and the atoms nearest it, which needn't include the displaced As. Once this Sb has the site of one As, and that atom lies about 4.6 Å away or more, the two are taken as separate defects, and aren't counted here. Those may together cost less.", "Where this defect's charge is −2 or −3, an atom has left its site, or a carrier lies some way off, so the defect has no clear centre. The size correction's point charge is then put at whichever of several places, among the defect's parts, makes the correction largest. One point charge describes so extended a defect only roughly, so those energies and their levels are less sure.", "With the Fermi level at the valence-band top, the formation energy is 5.25 eV at a charge of −2 and 6.15 eV at −3. By these runs those charges are never stable, and in a larger cell the defect may not keep them.", "The charge 0 is stable by only 0.02 eV, which is within this method's error, so it may not be stable at all. Each charge's spin was chosen in PBEsol, at a k-point that splits degenerate levels, so a higher one may be the true one. Only its likeliest places were calculated, so a lower one may have been missed. Only the nearest neighbours are listed, so longer bonds may be left out.", "Any figure here that rests on the energy at a charge of −2 may be only rough. The size correction takes the defect for one point charge, which fits at least one of its states there poorly.", "The remaining notes are on the crystal's structure and ground state.", "In r²SCAN+rVV10, a gap as narrow as this crystal's is often half the real one, or less."]}, "run_times": {"this_property": ["Our DFT code, r²SCAN single point, 2 runs (4 atoms): 5 s (96 k-points) and 7 s (392 k-points) on 4 vCPUs (AMD EPYC).", "Our DFT code, r²SCAN single point with band energies, 4 runs (4 atoms): from 7 s (216 k-points, bands at 13 k-points) to 9 s (216 k-points, bands at 138 k-points) on 4 vCPUs (AMD EPYC), summing to 30 s.", "Our DFT code, HSE06 single point with band energies (4 atoms, 245 k-points, bands at 3 k-points): 44 s on 16 vCPUs (AMD EPYC).", "Our DFT code, r²SCAN DFPT Γ-point phonons, permittivity and Born charges with their ground state (4 atoms, 392 k-points, 4,400-point k-mesh for the density and further k-points of its own for the field's response): 47 s on 16 vCPUs (AMD EPYC).", "pydefect, finite-size charge corrections, 49 runs: 2 to 4 s each on 4 vCPUs, summing to 2.0 min.", "Its runs, timed or not, include those on the perfect crystal, and any on an element, but not those behind its hull of competing phases."]}}